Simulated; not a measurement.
{"material": "amorphous SiO₂/largely crystalline HfO₂ with an oxide layer of 50% Li and 50% Ti", "family": "dipole layers between amorphous silica and largely crystalline hafnia", "design": {"dopant": "Li", "codopant": "Ti", "share": 50}, "added_cations_1e14_per_cm2": {"Li": 3.63, "Ti": 3.63}, "method": "Learned potentials made this structure. NEP89 quenched the two films, and PET-MAD relaxed them, and then, with every mass set to 25 u, melted the middle of the stack at 5000 K, held it at 3200 K for 4.5 ps, cooled it to 1400 K in 9 ps and then to 100 K, and relaxed it. r²SCAN at 500 eV (PAW, Γ point, dipole correction) then relaxed it for up to 12 steps, towards 0.12 eV/Å. Atoms tagged 0 stayed where the potentials put them, and those tagged 2 moved as one body. The undoped stacks' and crystalline oxides' values were calculated beforehand in the DFT code, with the same PAW files. A threshold shift is the vacuum step of a blank, which is the same stack with a layer of HfO₂, less this stack's.", "check_against_measurements": "This method missed its check: for six elements, differences between mean shifts were 0.32 V off, where 0.25 was allowed and predicting no change gives 0.44. That supports a large change's direction, and not its size. The other quantities are unchecked. No measured shift was compared for Li. Measured with Ti alone, in other stacks: about +0.25 V for 1 nm of its oxide (Maeng et al., Applied Physics Letters 96, 082905, 2010).", "limits": "There is no silicon channel, gate metal or fixed charge, and the layer was put at the interface by hand. The potentials have no explicit long-range electrostatics. PET-MAD's energies favour large dipoles more than r²SCAN's do, so it probably exaggerates differences between layers. The slab's free faces can set its gap. The melt's height is fixed by an assumed volume for each oxide, which the added thickness mostly repeats.", "note": "This is one small glass. Its step scatters from glass to glass by 0.6 to 1.2 V, depending on the layer, so only the mean of many is a prediction. A state's shares are as the DFT code divides it among the atoms, and another division would give other shares.", "zero_of_the_shifts": "The blank only adds HfO₂ to HfO₂, which should shift nothing, yet its vacuum step lies 0.26 ± 0.05 V from that of the stack with no layer, for an unknown cause. So the zero of these shifts is unsure by about that much, and those from the blank were mostly more negative than the measured ones.", "threshold_shift_of_all_cells_V": {"mean": -0.652, "standard_error": 0.075, "cells": 128, "mean_from_the_stack_with_no_layer": -0.387}, "r2SCAN": {"vacuum_step_hafnia_less_silica_eV": -1.529, "slab_gap_eV": 3.823, "highest_filled_state_shares": {"O": 0.92, "Si": 0.0, "Hf": 0.02, "Ti": 0.03, "Li": 0.03}, "lowest_empty_state_shares": {"O": 0.2, "Si": 0.01, "Hf": 0.03, "Ti": 0.76, "Li": 0.0}, "threshold_shift_V": -0.399, "largest_force_left_eV_per_angstrom": 0.929, "dopants": {"Li": {"effective_coordination_number": 3.3, "oxygen_bond_angstrom": 1.962, "share_of_its_oxygens_on_Si": 0.18, "share_of_its_oxygens_on_Hf": 0.64}, "Ti": {"effective_coordination_number": 4.14, "oxygen_bond_angstrom": 1.852, "share_of_its_oxygens_on_Si": 0.24, "share_of_its_oxygens_on_Hf": 0.59}}, "Si_O_Si_bridges": 45, "oxygens_on_one_Si": 6, "O_O_bonds": 0}, "structure_from_the_learned_potentials": {"cell_angstrom": [10.5, 10.5, 28.0], "elements": "O O O O Si O O Si Si Si O O Si O O O O Si Si O O O O O Si Si O Si O O O O O Si Si Si O Si Si Si Si O O O O O O Si O O O O O O O O O O Si Si Si O O Si O O Si O O O Si O O O O O Hf O O Hf O O O O Hf O O O O O O O Hf O Hf O Hf O O Hf O O Hf Hf Hf Hf O Hf Hf O O Hf O O Hf O O O O O O Hf Hf O Hf O O O O O Hf Hf Hf O O Hf O Hf O O Hf O O O O Ti O Ti Li Li Li O O O O O O Ti Li O O Ti", "tags": "101101000001100010010001011001010111111110001101100101011110111010010001211112222122122111112211122211121112211212122121211121121212222212211222111111111111111111", "positions_angstrom": [[2.823, 7.018, 9.852], [8.428, 9.501, 7.34], [1.463, 2.644, 9.294], [1.216, 5.724, 13.138], [6.46, 1.243, 5.863], [7.682, 6.279, 11.154], [7.334, 5.438, 5.58], [0.918, 10.482, 6.377], [5.293, 10.36, 8.108], [8.407, 6.592, 6.038], [3.147, 2.494, 5.946], [9.471, 4.61, 12.249], [6.921, 7.703, 10.979], [2.041, 4.934, 5.916], [6.105, 4.55, 7.83], [6.341, 0.931, 7.456], [5.041, 0.1, 9.707], [0.314, 2.493, 8.19], [7.405, 8.448, 8.035], [1.381, 9.953, 10.425], [0.814, 1.424, 7.1], [8.409, 8.034, 5.208], [5.873, 8.886, 7.646], [4.693, 5.162, 10.088], [0.693, 5.272, 6.784], [4.6, 1.477, 10.491], [7.389, 5.421, 13.682], [3.574, 0.929, 5.991], [9.287, 2.164, 8.583], [5.062, 2.662, 9.492], [3.861, 0.274, 7.467], [1.802, 8.167, 12.223], [2.281, 0.068, 5.479], [0.44, 9.425, 9.179], [2.339, 6.958, 13.134], [0.523, 4.871, 11.939], [5.518, 1.651, 11.823], [1.265, 6.673, 9.515], [9.272, 1.263, 10.001], [7.895, 5.048, 12.18], [1.063, 9.594, 12.027], [7.872, 6.982, 7.531], [10.147, 10.115, 5.429], [5.003, 0.852, 5.193], [7.275, 8.511, 12.336], [0.213, 7.893, 9.6], [0.218, 3.897, 7.449], [7.02, 2.269, 11.909], [3.048, 1.624, 10.974], [9.927, 5.966, 6.013], [1.153, 6.205, 8.012], [5.306, 7.558, 10.826], [7.592, 0.254, 5.203], [1.645, 0.268, 12.948], [3.555, 4.084, 7.957], [7.917, 1.412, 10.843], [3.551, 6.201, 12.265], [7.066, 3.836, 11.496], [1.535, 2.233, 10.851], [6.264, 4.364, 6.198], [4.084, 6.504, 10.747], [9.589, 10.28, 9.452], [0.675, 5.56, 10.506], [4.898, 4.13, 8.87], [10.5, 1.649, 11.038], [6.743, 2.852, 5.748], [3.355, 4.049, 6.331], [1.487, 3.54, 11.842], [0.94, 9.397, 7.581], [4.732, 4.597, 5.643], [8.635, 9.6, 5.73], [7.472, 8.445, 9.652], [4.663, 9.422, 20.991], [4.464, 4.301, 15.557], [10.24, 0.872, 15.286], [5.385, 5.746, 18.043], [7.4, 1.443, 15.182], [7.432, 0.675, 22.751], [2.134, 9.42, 20.785], [0.892, 2.422, 22.374], [7.432, 7.678, 22.763], [5.568, 1.374, 15.729], [7.431, 4.171, 22.757], [4.988, 4.176, 22.8], [4.344, 0.469, 17.138], [4.988, 7.67, 22.802], [4.667, 2.424, 20.986], [0.738, 7.678, 18.851], [8.587, 0.685, 19.124], [8.125, 5.7, 16.87], [0.586, 9.299, 16.951], [7.763, 10.19, 14.458], [6.137, 2.422, 22.38], [9.91, 9.421, 20.994], [1.98, 2.446, 18.656], [5.935, 3.462, 17.935], [7.229, 2.306, 18.705], [4.99, 0.674, 22.802], [7.383, 5.931, 20.802], [6.135, 9.422, 22.383], [0.82, 0.633, 18.761], [3.167, 6.045, 17.108], [7.12, 9.546, 18.603], [0.886, 5.922, 22.376], [9.95, 0.611, 17.256], [1.91, 9.379, 18.681], [8.563, 9.494, 17.189], [3.549, 7.672, 21.271], [6.131, 5.923, 22.383], [8.612, 7.539, 18.985], [5.986, 0.767, 18.641], [8.796, 7.674, 21.284], [3.213, 4.219, 19.117], [7.381, 9.424, 20.798], [7.171, 5.98, 18.737], [4.666, 5.924, 20.983], [10.244, 4.176, 22.804], [8.348, 2.218, 16.905], [2.185, 7.675, 22.749], [2.836, 0.462, 15.615], [9.912, 5.926, 20.99], [9.853, 4.18, 17.554], [4.666, 7.62, 17.561], [3.291, 0.598, 19.053], [3.552, 4.173, 21.268], [0.455, 2.56, 17.202], [3.299, 7.623, 19.201], [2.138, 2.425, 20.785], [8.446, 4.186, 19.077], [2.185, 4.169, 22.742], [1.907, 5.949, 18.653], [3.554, 0.672, 21.268], [8.8, 4.174, 21.283], [10.245, 0.674, 22.803], [9.914, 2.426, 20.99], [0.89, 9.42, 22.375], [6.137, 7.794, 18.993], [8.802, 0.674, 21.28], [2.185, 0.67, 22.739], [5.782, 6.999, 15.727], [9.831, 7.764, 17.34], [2.136, 5.929, 20.789], [10.243, 7.67, 22.807], [7.387, 2.428, 20.796], [2.052, 2.769, 14.422], [7.351, 6.373, 15.26], [8.701, 7.639, 14.965], [8.554, 8.924, 13.552], [3.958, 6.102, 15.262], [3.785, 2.523, 15.285], [2.64, 4.091, 13.371], [3.438, 2.476, 17.261], [0.708, 4.24, 18.993], [3.256, 9.132, 17.214], [0.254, 5.906, 17.086], [2.757, 7.385, 14.581], [5.708, 9.379, 17.107], [1.487, 1.158, 14.602], [2.372, 8.979, 15.551], [7.518, 2.276, 13.437], [10.012, 9.33, 12.518], [4.354, 4.259, 17.295]]}, "structure_after_r2SCAN": {"cell_angstrom": [10.5, 10.5, 28.0], "elements": "O O O O Si O O Si Si Si O O Si O O O O Si Si O O O O O Si Si O Si O O O O O Si Si Si O Si Si Si Si O O O O O O Si O O O O O O O O O O Si Si Si O O Si O O Si O O O Si O O O O O Hf O O Hf O O O O Hf O O O O O O O Hf O Hf O Hf O O Hf O O Hf Hf Hf Hf O Hf Hf O O Hf O O Hf O O O O O O Hf Hf O Hf O O O O O Hf Hf Hf O O Hf O Hf O O Hf O O O O Ti O Ti Li Li Li O O O O O O Ti Li O O Ti", "tags": "101101000001100010010001011001010111111110001101100101011110111010010001211112222122122111112211122211121112211212122121211121121212222212211222111111111111111111", "positions_angstrom": [[2.888, 6.97, 9.831], [8.428, 9.501, 7.34], [1.468, 2.647, 9.291], [1.19, 5.749, 13.132], [6.46, 1.243, 5.863], [7.639, 6.329, 11.414], [7.334, 5.438, 5.58], [0.918, 10.482, 6.377], [5.293, 10.36, 8.108], [8.407, 6.592, 6.038], [3.147, 2.494, 5.946], [9.532, 4.57, 12.186], [6.908, 7.74, 11.028], [2.041, 4.934, 5.916], [6.105, 4.55, 7.83], [6.341, 0.931, 7.456], [5.057, 0.09, 9.711], [0.314, 2.493, 8.19], [7.405, 8.448, 8.035], [1.571, 9.892, 10.358], [0.814, 1.424, 7.1], [8.409, 8.034, 5.208], [5.873, 8.886, 7.646], [4.781, 5.15, 10.083], [0.693, 5.272, 6.784], [4.65, 1.478, 10.483], [7.542, 5.034, 13.807], [3.574, 0.929, 5.991], [9.287, 2.164, 8.583], [5.088, 2.657, 9.473], [3.861, 0.274, 7.467], [2.109, 8.092, 12.241], [2.281, 0.068, 5.479], [0.533, 9.388, 9.187], [2.474, 6.789, 13.146], [0.583, 4.842, 11.945], [5.582, 1.666, 11.813], [1.323, 6.633, 9.519], [9.322, 1.215, 9.964], [7.949, 4.968, 12.24], [1.336, 9.49, 11.964], [7.872, 6.982, 7.531], [10.147, 10.115, 5.429], [5.003, 0.852, 5.193], [7.292, 8.789, 12.182], [0.298, 7.869, 9.649], [0.218, 3.897, 7.449], [7.127, 2.191, 11.833], [3.101, 1.672, 10.964], [9.927, 5.966, 6.013], [1.153, 6.205, 8.012], [5.295, 7.547, 10.913], [7.592, 0.254, 5.203], [1.983, 0.137, 12.877], [3.555, 4.084, 7.957], [7.917, 1.321, 10.709], [3.576, 5.95, 12.209], [7.153, 3.776, 11.473], [1.559, 2.218, 10.836], [6.264, 4.364, 6.198], [4.122, 6.453, 10.75], [9.688, 10.241, 9.443], [0.78, 5.5, 10.502], [4.898, 4.13, 8.87], [10.543, 1.593, 11.026], [6.743, 2.852, 5.748], [3.355, 4.049, 6.331], [1.52, 3.488, 11.874], [0.94, 9.397, 7.581], [4.732, 4.597, 5.643], [8.635, 9.6, 5.73], [7.474, 8.353, 9.641], [5.556, 9.062, 20.813], [5.256, 3.952, 15.419], [10.882, 0.633, 15.213], [6.55, 5.575, 17.054], [8.194, 1.308, 15.024], [8.325, 0.316, 22.572], [3.028, 9.06, 20.606], [1.785, 2.062, 22.195], [8.325, 7.318, 22.584], [6.416, 1.184, 15.7], [8.325, 3.811, 22.578], [5.882, 3.816, 22.621], [5.145, 0.175, 16.954], [5.882, 7.31, 22.624], [5.561, 2.064, 20.808], [1.597, 7.298, 18.751], [9.428, 0.397, 18.914], [9.034, 6.019, 16.708], [1.373, 8.923, 16.84], [8.366, 9.967, 14.536], [7.03, 2.063, 22.201], [10.804, 9.062, 20.815], [2.901, 2.05, 18.504], [6.897, 3.652, 18.415], [8.037, 2.064, 18.541], [5.883, 0.315, 22.624], [8.276, 5.571, 20.623], [7.029, 9.062, 22.204], [1.692, 0.254, 18.632], [3.999, 5.572, 16.981], [7.938, 9.219, 18.492], [1.78, 5.563, 22.197], [10.773, 0.169, 17.166], [2.756, 8.991, 18.504], [9.376, 9.057, 17.11], [4.442, 7.313, 21.092], [7.025, 5.564, 22.204], [9.462, 7.188, 18.973], [6.841, 0.533, 18.43], [9.689, 7.314, 21.106], [4.134, 3.911, 18.96], [8.275, 9.064, 20.619], [7.964, 5.566, 18.495], [5.559, 5.565, 20.804], [11.138, 3.816, 22.626], [9.137, 2.133, 16.755], [3.078, 7.316, 22.57], [3.542, 0.258, 15.476], [10.805, 5.566, 20.811], [10.816, 3.72, 17.409], [5.53, 7.368, 17.331], [4.169, 0.221, 18.87], [4.445, 3.814, 21.089], [1.398, 2.119, 17.042], [4.177, 7.26, 18.981], [3.032, 2.065, 20.606], [9.427, 3.891, 18.879], [3.079, 3.81, 22.564], [2.747, 5.565, 18.526], [4.447, 0.313, 21.09], [9.693, 3.815, 21.104], [11.138, 0.314, 22.624], [10.808, 2.066, 20.812], [1.784, 9.06, 22.196], [6.95, 7.384, 18.802], [9.696, 0.314, 21.101], [3.078, 0.311, 22.56], [6.115, 7.111, 15.208], [10.594, 7.306, 17.334], [3.029, 5.569, 20.611], [11.136, 7.311, 22.628], [8.281, 2.069, 20.617], [2.725, 2.582, 14.292], [7.673, 6.25, 15.163], [8.858, 7.292, 14.209], [8.75, 8.829, 13.27], [4.486, 5.793, 15.052], [4.507, 2.28, 15.119], [3.151, 3.724, 12.962], [4.427, 2.17, 17.18], [1.64, 3.788, 18.859], [4.066, 8.823, 16.976], [1.136, 5.49, 17.006], [3.032, 7.058, 14.576], [6.544, 9.098, 17.009], [2.133, 0.978, 14.54], [3.038, 8.74, 15.398], [7.849, 2.043, 13.255], [10.274, 9.248, 12.336], [5.236, 4.07, 17.158]]}, "run_times": ["melt and quench of 2 cells with the learned potential PET-MAD, 64 runs (162 atoms): 2,114 to 5,623 s each on 4 vCPUs (AMD EPYC, Intel Xeon).", "r²SCAN relaxation, 128 runs (162 atoms): 72 to 1,006 s each on 16 vCPUs (AMD EPYC, Intel Xeon).", "HSE06 single point, 4 runs (162 atoms): 407 to 1,090 s each on 16 vCPUs (AMD EPYC, Intel Xeon)."]}